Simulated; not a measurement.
{"series": "Core levels after adsorption of MgCp2 on Si(100)", "what_changes": "how the surface is ended", "about": "These values are gathered from the members' own records, and the series may have further members that aren't given here. A pair of members is compared in the methods that have both. The methods disagree on it if two put it in opposite orders, each by more than any stated margin, and it's otherwise too close to tell if one is within that margin. Signs are counted likewise. A percentage is null where the mean size is within the margin. Agreement between methods doesn't show that they're right.", "quantities": [{"quantity": "Mg 2p3/2 binding energy from the clean face's vacuum level, in eV", "methods_and_checks": ["Plane-wave PAW DFT in VASP 6.6.1, as the difference of total energies with and without a core hole, corrected on a surface for the hole's periodic images. Each functional takes the same structure, which r²SCAN+rVV10 in our DFT code relaxed, mostly from a learned potential's proposal. Each element's binding energies are tied to one measured line, so the functionals' agreement on their size shows little, and it's their changes between members that test them. The runs have a frozen core, and on our test molecules r²SCAN's 2p shifts of Al, Si, P and S were on average 6 to 7% larger than all-electron PySCF's, by up to 0.6 eV, and some metals' were off by as large a share or more. A small shift whose initial- and final-state parts nearly cancel can be off by a larger one. A member with unlike atoms of an element gives the sort that its note names. Unless the quantity names an element, that atom can be of another element from one member to the next, as the one that binds comes first. Outside metals each face has its own zero, its vacuum level, so a change of binding energy between faces includes that of their potentials, and spectra wouldn't show it as it stands. Members can differ in their site and coverage, and their own records have the known errors."], "members": [{"member": "bare Si(100), with buckled dimers (p(2×2))", "note": "2p3/2 of Mg in MgCp2, bonded to 4 C, and to 2 Si of the surface; its own record has a doubt; its sort is unchecked against measurements", "r²SCAN": 56.13, "HSE06": 56.19, "PBEsol": 55.81}, {"member": "Si(100)-(2×1), with one NH₂ and one H on each dimer, and every NH₂ on the same side of the row", "note": "2p3/2 of Mg in MgCp2, bonded to 7 C, and to 2 N of the surface; its own record has a doubt; its sort is unchecked against measurements", "r²SCAN": 54.42, "HSE06": 54.45, "PBEsol": 54.18}, {"member": "Si(100)-(2×1), with one OH and one H on each dimer, and every OH on the same side of the row", "note": "2p3/2 of Mg in MgCp2, bonded to 10 C, and to O of the surface; its sort is unchecked against measurements", "r²SCAN": 55.4, "HSE06": 55.42, "PBEsol": 55.16}], "agreement": {"margin": 0.1, "all methods": {"on_each_member's_sign": {"agree": 3, "disagree": 0}, "on_each_pair's_order": {"agree": 3, "disagree": 0}}, "HSE06 against r²SCAN": {"on_each_member's_sign": {"agree": 3, "disagree": 0}, "on_each_pair's_order": {"agree": 3, "disagree": 0}, "mean_difference": 0.0367, "mean_absolute_difference_as_percent_of_the_mean_size": 0.1, "mean_absolute_difference_in_changes_between_members_as_percent_of_their_mean_size": 2.3}, "PBEsol against r²SCAN": {"on_each_member's_sign": {"agree": 3, "disagree": 0}, "on_each_pair's_order": {"agree": 3, "disagree": 0}, "mean_difference": -0.267, "mean_absolute_difference_as_percent_of_the_mean_size": 0.5, "mean_absolute_difference_in_changes_between_members_as_percent_of_their_mean_size": 4.7}}}, {"quantity": "shift from free MgCp2's Mg bonded to 10 C, in eV", "methods_and_checks": ["Plane-wave PAW DFT in VASP 6.6.1, as the difference of total energies with and without a core hole, corrected on a surface for the hole's periodic images. Each functional takes the same structure, which r²SCAN+rVV10 in our DFT code relaxed, mostly from a learned potential's proposal. Each element's binding energies are tied to one measured line, so the functionals' agreement on their size shows little, and it's their changes between members that test them. The runs have a frozen core, and on our test molecules r²SCAN's 2p shifts of Al, Si, P and S were on average 6 to 7% larger than all-electron PySCF's, by up to 0.6 eV, and some metals' were off by as large a share or more. A small shift whose initial- and final-state parts nearly cancel can be off by a larger one. A member with unlike atoms of an element gives the sort that its note names. Unless the quantity names an element, that atom can be of another element from one member to the next, as the one that binds comes first. Outside metals each face has its own zero, its vacuum level, so a change of binding energy between faces includes that of their potentials, and spectra wouldn't show it as it stands. Members can differ in their site and coverage, and their own records have the known errors."], "members": [{"member": "bare Si(100), with buckled dimers (p(2×2))", "note": "2p3/2 of Mg in MgCp2, bonded to 4 C, and to 2 Si of the surface; counted from free MgCp2's Mg bonded to 10 C; its own record has a doubt; its sort is unchecked against measurements", "r²SCAN": -0.53, "HSE06": -0.47, "PBEsol": -0.69}, {"member": "Si(100)-(2×1), with one NH₂ and one H on each dimer, and every NH₂ on the same side of the row", "note": "2p3/2 of Mg in MgCp2, bonded to 7 C, and to 2 N of the surface; counted from free MgCp2's Mg bonded to 10 C; its own record has a doubt; its sort is unchecked against measurements", "r²SCAN": -2.25, "HSE06": -2.21, "PBEsol": -2.32}, {"member": "Si(100)-(2×1), with one OH and one H on each dimer, and every OH on the same side of the row", "note": "2p3/2 of Mg in MgCp2, bonded to 10 C, and to O of the surface; counted from free MgCp2's Mg bonded to 10 C; its sort is unchecked against measurements", "r²SCAN": -1.26, "HSE06": -1.24, "PBEsol": -1.34}], "agreement": {"margin": 0.1, "all methods": {"on_each_member's_sign": {"agree": 3, "disagree": 0}, "on_each_pair's_order": {"agree": 3, "disagree": 0}}, "HSE06 against r²SCAN": {"on_each_member's_sign": {"agree": 3, "disagree": 0}, "on_each_pair's_order": {"agree": 3, "disagree": 0}, "mean_difference": 0.04, "mean_absolute_difference_as_percent_of_the_mean_size": 3.0, "mean_absolute_difference_in_changes_between_members_as_percent_of_their_mean_size": 2.3}, "PBEsol against r²SCAN": {"on_each_member's_sign": {"agree": 3, "disagree": 0}, "on_each_pair's_order": {"agree": 3, "disagree": 0}, "mean_difference": -0.103, "mean_absolute_difference_as_percent_of_the_mean_size": 7.7, "mean_absolute_difference_in_changes_between_members_as_percent_of_their_mean_size": 5.2}}}, {"quantity": "C 1s binding energy from the clean face's vacuum level, in eV", "methods_and_checks": ["Plane-wave PAW DFT in VASP 6.6.1, as the difference of total energies with and without a core hole, corrected on a surface for the hole's periodic images. Each functional takes the same structure, which r²SCAN+rVV10 in our DFT code relaxed, mostly from a learned potential's proposal. Each element's binding energies are tied to one measured line, so the functionals' agreement on their size shows little, and it's their changes between members that test them. The runs have a frozen core, and on our test molecules r²SCAN's 2p shifts of Al, Si, P and S were on average 6 to 7% larger than all-electron PySCF's, by up to 0.6 eV, and some metals' were off by as large a share or more. A small shift whose initial- and final-state parts nearly cancel can be off by a larger one. A member with unlike atoms of an element gives the sort that its note names. Unless the quantity names an element, that atom can be of another element from one member to the next, as the one that binds comes first. Outside metals each face has its own zero, its vacuum level, so a change of binding energy between faces includes that of their potentials, and spectra wouldn't show it as it stands. Members can differ in their site and coverage, and their own records have the known errors."], "members": [{"member": "bare Si(100), with buckled dimers (p(2×2))", "note": "1s of C in MgCp2, bonded to H and 2 C, and to Si of the surface; its own record has a doubt; its sort is unchecked against measurements", "r²SCAN": 289.9, "HSE06": 289.93, "PBEsol": 289.89}, {"member": "Si(100)-(2×1), with one NH₂ and one H on each dimer, and every NH₂ on the same side of the row", "note": "1s of C in MgCp2, bonded to H, 2 C and Mg; its own record has a doubt; its sort is unchecked against measurements", "r²SCAN": 287.62, "HSE06": 287.65, "PBEsol": 287.72}, {"member": "Si(100)-(2×1), with one OH and one H on each dimer, and every OH on the same side of the row", "note": "1s of C in MgCp2, bonded to H, 2 C and Mg; its sort is unchecked against measurements", "r²SCAN": 288.22, "HSE06": 288.26, "PBEsol": 288.32}], "agreement": {"margin": 0.1, "all methods": {"on_each_member's_sign": {"agree": 3, "disagree": 0}, "on_each_pair's_order": {"agree": 3, "disagree": 0}}, "HSE06 against r²SCAN": {"on_each_member's_sign": {"agree": 3, "disagree": 0}, "on_each_pair's_order": {"agree": 3, "disagree": 0}, "mean_difference": 0.0333, "mean_absolute_difference_as_percent_of_the_mean_size": 0.0, "mean_absolute_difference_in_changes_between_members_as_percent_of_their_mean_size": 0.4}, "PBEsol against r²SCAN": {"on_each_member's_sign": {"agree": 3, "disagree": 0}, "on_each_pair's_order": {"agree": 3, "disagree": 0}, "mean_difference": 0.0633, "mean_absolute_difference_as_percent_of_the_mean_size": 0.0, "mean_absolute_difference_in_changes_between_members_as_percent_of_their_mean_size": 4.8}}}, {"quantity": "shift from free MgCp2's C bonded to H, 2 C and Mg, in eV", "methods_and_checks": ["Plane-wave PAW DFT in VASP 6.6.1, as the difference of total energies with and without a core hole, corrected on a surface for the hole's periodic images. Each functional takes the same structure, which r²SCAN+rVV10 in our DFT code relaxed, mostly from a learned potential's proposal. Each element's binding energies are tied to one measured line, so the functionals' agreement on their size shows little, and it's their changes between members that test them. The runs have a frozen core, and on our test molecules r²SCAN's 2p shifts of Al, Si, P and S were on average 6 to 7% larger than all-electron PySCF's, by up to 0.6 eV, and some metals' were off by as large a share or more. A small shift whose initial- and final-state parts nearly cancel can be off by a larger one. A member with unlike atoms of an element gives the sort that its note names. Unless the quantity names an element, that atom can be of another element from one member to the next, as the one that binds comes first. Outside metals each face has its own zero, its vacuum level, so a change of binding energy between faces includes that of their potentials, and spectra wouldn't show it as it stands. Members can differ in their site and coverage, and their own records have the known errors."], "members": [{"member": "bare Si(100), with buckled dimers (p(2×2))", "note": "1s of C in MgCp2, bonded to H and 2 C, and to Si of the surface; counted from free MgCp2's C bonded to H, 2 C and Mg; its own record has a doubt; its sort is unchecked against measurements", "r²SCAN": -0.07, "HSE06": -0.08, "PBEsol": -0.19}, {"member": "Si(100)-(2×1), with one NH₂ and one H on each dimer, and every NH₂ on the same side of the row", "note": "1s of C in MgCp2, bonded to H, 2 C and Mg; counted from free MgCp2's C bonded to H, 2 C and Mg; its own record has a doubt; its sort is unchecked against measurements", "r²SCAN": -2.35, "HSE06": -2.36, "PBEsol": -2.36}, {"member": "Si(100)-(2×1), with one OH and one H on each dimer, and every OH on the same side of the row", "note": "1s of C in MgCp2, bonded to H, 2 C and Mg; counted from free MgCp2's C bonded to H, 2 C and Mg; its sort is unchecked against measurements", "r²SCAN": -1.75, "HSE06": -1.75, "PBEsol": -1.76}], "agreement": {"margin": 0.1, "all methods": {"on_each_member's_sign": {"agree": 2, "disagree": 0, "too_close_to_tell": 1}, "on_each_pair's_order": {"agree": 3, "disagree": 0}}, "HSE06 against r²SCAN": {"on_each_member's_sign": {"agree": 2, "disagree": 0, "too_close_to_tell": 1}, "on_each_pair's_order": {"agree": 3, "disagree": 0}, "mean_difference": -0.00667, "mean_absolute_difference_as_percent_of_the_mean_size": 0.5, "mean_absolute_difference_in_changes_between_members_as_percent_of_their_mean_size": 0.4}, "PBEsol against r²SCAN": {"on_each_member's_sign": {"agree": 2, "disagree": 0, "too_close_to_tell": 1}, "on_each_pair's_order": {"agree": 3, "disagree": 0}, "mean_difference": -0.0467, "mean_absolute_difference_as_percent_of_the_mean_size": 3.4, "mean_absolute_difference_in_changes_between_members_as_percent_of_their_mean_size": 4.8}}}]}